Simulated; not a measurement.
{"formula": "Ba3WO5I2", "space_group": "Cmcm", "property": "electric field gradients and quadrupole couplings", "method": {"name": "r²SCAN", "program": "dft", "known_error": "In our tests on 74 crystals, 83 quadrupole couplings of various elements lay typically 10% from the measured ones, and within 25% four times in five, though small ones can be far off."}, "notes": ["The gradients are for atoms at rest. Vzz is the tensor's principal value of largest size. A coupling is the size of eQVzz/h, for the isotope's tabulated quadrupole moment Q (Stone, IAEA, INDC(NDS)-0833, 2021). A site's number counts its element's sites in the structure's order.", "Spin–orbit coupling is left out, which can move the gradients at and beside W and I. In our tests it moved some heavy elements' by next to nothing, and Bi's in Bi₂Se₃ by over half.", "We haven't compared a gradient at W with measurement, so the known error doesn't cover it.", "The remaining notes are on the crystal's structure and ground state.", "In a wide-gap oxide of Ti, V, Nb, Ta, Mo or W, the gap in r²SCAN is typically 0 to 15% below the measured edge of absorption, by our tests.", "With spin–orbit coupling a gap in r²SCAN is usually too narrow, so it needn't be nearer the real one than the gap without."], "caution": "Some of these results are doubtful; see the notes after them.", "structure": {"cell": {"a": 6, "b": 15.154, "c": 11.812}, "sites": [["Ba", "4c", 0, 0.1252, 0.25], ["Ba", "8f", 0, 0.3398, 0.0335], ["W", "4c", 0, 0.7622, 0.25], ["O", "4c", 0, 0.8759, 0.25], ["O", "16h", 0.2181, 0.2699, 0.6386], ["I", "4a", 0, 0, 0], ["I", "4c", 0, 0.5087, 0.25]], "relaxed_in": "r²SCAN", "starting_structure": "a guess, made by putting other elements into another crystal's structure, and relaxing or resizing it with learned potentials"}, "values": {"sites": {"Ba1": {"Vzz_1e21_V_per_m2": -4.83, "asymmetry": 0.71, "isotope": "137Ba", "quadrupole_coupling_size_MHz": 27.6, "highest_NQR_line_MHz": 14.9}, "Ba2": {"Vzz_1e21_V_per_m2": 5.54, "asymmetry": 0.88, "isotope": "137Ba", "quadrupole_coupling_size_MHz": 31.6, "highest_NQR_line_MHz": 17.8}, "W": {"Vzz_1e21_V_per_m2": 35.8, "asymmetry": 0.05}, "O1": {"Vzz_1e21_V_per_m2": -0.35, "asymmetry": 0.29, "isotope": "17O", "quadrupole_coupling_size_MHz": 0.215, "highest_NQR_line_MHz": 0.063}, "O2": {"Vzz_1e21_V_per_m2": 2.9, "asymmetry": 0.39, "isotope": "17O", "quadrupole_coupling_size_MHz": 1.79, "highest_NQR_line_MHz": 0.523}, "I1": {"Vzz_1e21_V_per_m2": -17.3, "asymmetry": 0.16, "Vzz_axis": "at 14° to its shortest bond (to O)", "isotope": "127I", "quadrupole_coupling_size_MHz": 288, "highest_NQR_line_MHz": 85.9}, "I2": {"Vzz_1e21_V_per_m2": -12.5, "asymmetry": 0.02, "Vzz_axis": "along a", "isotope": "127I", "quadrupole_coupling_size_MHz": 208, "highest_NQR_line_MHz": 62.4}}}, "ground_state": {"method": "r²SCAN", "program": "dft", "energy_above_hull_meV_per_atom": 0, "magnetic_order": "none"}, "notes_on_the_results": {"notes": ["By Löwdin's projections, I1's p orbital along the axis of Vzz holds 1.84 electrons, and the two across it 1.77 each on average; I2's p orbital along the axis of Vzz holds 1.80 electrons, and the two across it 1.77 each on average. These counts move charge from anions to cations, so they compare only between sites with like neighbours, and to about 0.03 electron. In our tests an imbalance of under 0.2 electron followed the gradient poorly.", "Where the asymmetry is near 1, Vzz's sign and axis say little."]}, "run_times": {"this_property": ["r²SCAN single point with electric field gradients (22 atoms, 80 k-points): 17 s on 16 vCPUs (Intel Xeon).", "r²SCAN single point (22 atoms, 80 k-points): 17 s on 16 vCPUs (Intel Xeon).", "Together these used 9.1 vCPU-minutes."]}}